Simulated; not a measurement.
{"series": "Added Cl atoms in amorphous InGaZnO₄ of low density (5.24 g/cm³)", "what_changes": "the site", "about": "These values are gathered from the members' own records, and the series may have further members that aren't given here. A pair of members is compared in the methods that have both. The methods disagree on it if two put it in opposite orders, each by more than any stated margin, and it's otherwise too close to tell if one is within that margin. Signs are counted likewise. A percentage is null where the mean size is within the margin. Agreement between methods doesn't show that they're right.", "quantities": [{"quantity": "the formation energy at charge −1, in eV", "methods_and_checks": ["Plane-wave PAW DFT in our DFT code, in periodic amorphous cells of about 72 metal atoms that a learned potential quenched and r²SCAN relaxed. r²SCAN found the structures, and the hybrids are single points there. DD-PBE0 has 1/ε∞ of exact exchange, and HISS is a double range-separated hybrid. Each site is an O that was chosen at random, apart from its cell's others. \"HSE06, relaxed\" is no single point, but has each structure converged again in HSE06. At each charge DFT relaxed starting structures about the site. Where a first round of those gave a form of the wanted sort, with an even number of electrons, a learned potential proposed more. The lowest form of that sort was taken, which needn't be the lowest in the cell. Where hops were searched, it then settled, step by step, into any lower minimum that it reaches with its charge kept, either over less than 0.2 eV or, if that minimum is no hop away, by a way no higher than its lowest hop. The film wasn't annealed about it. Only the ion Cl⁻ was searched, between the film's atoms or in the place of an O that it pushes out. The first starts lay within about 3.5 Å of the chosen O, and were followed wherever they relaxed to. A formation energy has the Fermi level at the same method's conduction edge, counts Cl from ½Cl₂ at rest, and has Kumagai and Oba's correction for a charge's images. A site that has no such form, as one that traps nothing, has no value. At 30 sites of ten such defects in three compositions, r²SCAN's search was repeated with up to twice the starts and other random shakes. Of their 55 forms, 51 kept their energy within 0.05 eV. The other four differed by 0.3 to 0.5 eV (20 to 35% of r²SCAN's mean gap), two each way, so a search can miss a lower form. In cells four times as large, relaxed again in r²SCAN at the lower cutoff and with no new search, 55 formation energies moved by 0.13 eV, and 39 levels by 0.12 (root mean squares; both about 9% of that gap). Those of charged added O, of two holes and of two trapped electrons moved by up to 0.5. At the same structures, 16 r²SCAN levels differed in VASP by 0.04 eV, and 47 formation energies by 0.08 (root mean squares; 3 and 6% of that gap). No energy or level of this defect in an amorphous film was compared with a measurement, so those and their trends with composition are unchecked. In crystals, the enthalpies of making ZnCl₂, GaCl₃ and InCl₃ from their metals' oxides and Cl₂, with O₂ given off, were compared with measured ones, at 298 K and with r²SCAN's harmonic modes. HSE06's were 0.06 eV off for each Cl (a root mean square; 25% of these small enthalpies), within our bar of 0.2 eV, r²SCAN's 28%, DD-PBE0's 24% and HISS's 9%. HSE06's changes between metals were off by 12% of the measured changes, within our bar of 50%. None has dispersion, which would lower these open crystals, so errors may cancel there. HSE06's gap of amorphous InGaZnO₄ is 21% under measured ones, and DD-PBE0's and HISS's are 8 to 9% over."], "members": [{"member": "cell 1, site 110", "note": "Its own metals are Zn2.", "r²SCAN": -2.09, "HSE06": -1.99, "DD-PBE0": -2.57, "HISS": -2.5}, {"member": "cell 2, site 117", "note": "Its own metals are InZn.", "r²SCAN": -1.35, "HSE06": -1.36, "DD-PBE0": -1.97, "HISS": -1.99, "HSE06, relaxed": -1.4}, {"member": "cell 3, site 140", "note": "Its own metals are InZn. A form of it settled lower while its hops were searched.", "r²SCAN": -1.68, "HSE06": -1.54, "DD-PBE0": -2.06, "HISS": -1.87, "HSE06, relaxed": -1.59}, {"member": "cell 4, site 124", "note": "Its own metals are In2Zn.", "r²SCAN": -1.56, "HSE06": -1.43, "DD-PBE0": -2.0, "HISS": -1.89, "HSE06, relaxed": -1.47}, {"member": "cell 5, site 151", "note": "Its own metals are In. A form of it settled lower while its hops were searched.", "r²SCAN": -1.31, "HSE06": -1.18, "DD-PBE0": -1.76, "HISS": -1.69, "HSE06, relaxed": -1.2}, {"member": "cell 6, site 159", "note": "Its own metals are Zn2.", "r²SCAN": -1.87, "HSE06": -1.82, "DD-PBE0": -2.37, "HISS": -2.3, "HSE06, relaxed": -1.86}, {"member": "cell 7, site 142", "note": "Its own metals are In2Zn. A form of it settled lower while its hops were searched.", "r²SCAN": -1.55, "HSE06": -1.44, "DD-PBE0": -2.04, "HISS": -2.0, "HSE06, relaxed": -1.48}, {"member": "cell 8, site 75", "note": "Its own metals are InZn.", "r²SCAN": -1.38, "HSE06": -1.2, "DD-PBE0": -1.77, "HISS": -1.65, "HSE06, relaxed": -1.23}], "agreement": {"margin": 0.05, "all methods": {"on_each_member's_sign": {"agree": 8, "disagree": 0}, "on_each_pair's_order": {"agree": 19, "disagree": 3, "too_close_to_tell": 6}}, "HSE06 against r²SCAN": {"on_each_member's_sign": {"agree": 8, "disagree": 0}, "on_each_pair's_order": {"agree": 24, "disagree": 0, "too_close_to_tell": 4}, "mean_difference": 0.104, "mean_absolute_difference_as_percent_of_the_mean_size": 6.6, "mean_absolute_difference_in_changes_between_members_as_percent_of_their_mean_size": 21.1}, "DD-PBE0 against r²SCAN": {"on_each_member's_sign": {"agree": 8, "disagree": 0}, "on_each_pair's_order": {"agree": 22, "disagree": 0, "too_close_to_tell": 6}, "mean_difference": -0.469, "mean_absolute_difference_as_percent_of_the_mean_size": 29.3, "mean_absolute_difference_in_changes_between_members_as_percent_of_their_mean_size": 26.9}, "HISS against r²SCAN": {"on_each_member's_sign": {"agree": 8, "disagree": 0}, "on_each_pair's_order": {"agree": 19, "disagree": 3, "too_close_to_tell": 6}, "mean_difference": -0.387, "mean_absolute_difference_as_percent_of_the_mean_size": 24.2, "mean_absolute_difference_in_changes_between_members_as_percent_of_their_mean_size": 48.8}, "HSE06, relaxed against r²SCAN": {"on_each_member's_sign": {"agree": 7, "disagree": 0}, "on_each_pair's_order": {"agree": 17, "disagree": 0, "too_close_to_tell": 4}, "mean_difference": 0.0671, "mean_absolute_difference_as_percent_of_the_mean_size": 5.3, "mean_absolute_difference_in_changes_between_members_as_percent_of_their_mean_size": 32.5}}}, {"quantity": "the barrier of the lowest hop found at charge −1 (Cl moves to another place), in eV", "methods_and_checks": ["Plane-wave PAW DFT in our DFT code, in periodic amorphous cells of about 72 metal atoms that a learned potential quenched and r²SCAN relaxed. r²SCAN found the structures, and the hybrids are single points there. DD-PBE0 has 1/ε∞ of exact exchange, and HISS is a double range-separated hybrid. Each site is an O that was chosen at random, apart from its cell's others. \"HSE06, relaxed\" is no single point, but has each structure converged again in HSE06. At each charge DFT relaxed starting structures about the site. Where a first round of those gave a form of the wanted sort, with an even number of electrons, a learned potential proposed more. The lowest form of that sort was taken, which needn't be the lowest in the cell. Where hops were searched, it then settled, step by step, into any lower minimum that it reaches with its charge kept, either over less than 0.2 eV or, if that minimum is no hop away, by a way no higher than its lowest hop. The film wasn't annealed about it. Only the ion Cl⁻ was searched, between the film's atoms or in the place of an O that it pushes out. The first starts lay within about 3.5 Å of the chosen O, and were followed wherever they relaxed to. A hop moves the defect by over 1.5 Å, or changes which anions are bonded to each other. It keeps its charge all the way, and in r²SCAN has a barrier back of at least 0.15 eV. Ways on which the charge leaves for a band weren't aimed at, and don't count. A move of under 2.5 Å counts only if the ion both loses a metal and gains one. Changing places with an O was hardly searched. A hop may only cross the void that it's in, and leaving that can take several times as much, so the lowest doesn't show how mobile it is. A hop's barrier is r²SCAN's highest saddle over the start, with no zero-point energy or correction for images. Where it has several, those within 0.1 eV of that one were tested too, and some lower ones, as where its prefactor is large. Its rate adds the waiting time over any of them that lengthens the wait by a quarter or more in some method. An untested one may still be the slowest. A rate is along that one way, and counts no time in any minimum but the start. A hop's end may fall further. A single hop may be undone, so these aren't the activation energies of diffusion. A hop is a site's lowest of its sort in r²SCAN, even where the defect would sooner ionise. A site has no value where none of that sort was converged, and may have none where its search suggests a lower one, so those that have one needn't be typical. Nor has it one in a method in which the hop is shallow, with a filled level at its start or a counted saddle over the conduction edge or within 0.3 eV of it. Of a site's hops that end with the same sort of bonds among anions, only the lowest counts, and none does where a lower way was left unjoined. At 14 sites of seven such defects in two compositions, r²SCAN's search was repeated with about twice the starts and paths. Two, of F and Cl in an O's place, found lower starts and hadn't ended. Of the others' 14 lowest barriers, eight stayed within 0.05 eV, and six fell, by 3 to 23%, so a lower hop is often missed. Converged again in cells four times as large, in r²SCAN at the lower cutoff, 13 barriers moved by 0.06 eV (root mean square; 4% of their mean), and one of them by about 20%. Another, which moves 26 atoms, didn't converge there. At the same structures, 94 r²SCAN barriers, none of them O₂'s, differed in VASP by 0.05 eV (root mean square; 4% of their mean), and the oxide ion's by 9%. Against the RPA at the same structures, 131 barriers of F, Cl, N₂ and the oxide ion differed by 8% in r²SCAN, 4% in HSE06, 5% in DD-PBE0 and 14% in HISS (root mean squares, over their mean of 1.3 eV). These defects' prefactors weren't tested, and nor was the harmonic approximation. We know of no measured barrier or rate that is surely this defect's, so these values are unchecked."], "members": [{"member": "cell 1, site 110", "note": "Its own metals are Zn2.", "r²SCAN": 2.27, "HSE06": 2.29, "DD-PBE0": 2.26, "HISS": 2.28}, {"member": "cell 2, site 117", "note": "Its own metals are InZn.", "r²SCAN": 0.34, "HSE06": 0.35, "DD-PBE0": 0.37, "HISS": 0.38, "HSE06, relaxed": 0.36}, {"member": "cell 3, site 140", "note": "Its own metals are InZn. It starts from a lower form than the first search's, into which it settled.", "r²SCAN": 0.23, "HSE06": 0.14, "DD-PBE0": 0.11, "HISS": 0.06, "HSE06, relaxed": 0.14}, {"member": "cell 4, site 124", "note": "Its own metals are In2Zn. Its defect led to a lower form of the cell.", "r²SCAN": 0.91, "HSE06": 1.05, "DD-PBE0": 1.13, "HISS": 1.31, "HSE06, relaxed": 1.05}, {"member": "cell 5, site 151", "note": "Its own metals are In. It starts from a lower form than the first search's, into which it settled.", "r²SCAN": 0.48, "HSE06": 0.5, "DD-PBE0": 0.52, "HISS": 0.55, "HSE06, relaxed": 0.51}, {"member": "cell 6, site 159", "note": "Its own metals are Zn2.", "r²SCAN": 0.54, "HSE06": 0.52, "DD-PBE0": 0.54, "HISS": 0.64, "HSE06, relaxed": 0.52}, {"member": "cell 7, site 142", "note": "Its own metals are In2Zn. It starts from a lower form than the first search's, into which it settled.", "r²SCAN": 1.07, "HSE06": 0.91, "DD-PBE0": 0.86, "HISS": 0.8, "HSE06, relaxed": 0.89}, {"member": "cell 8, site 75", "note": "Its own metals are InZn.", "r²SCAN": 0.91, "HSE06": 0.98, "DD-PBE0": 1.03, "HISS": 1.11, "HSE06, relaxed": 0.96}], "agreement": {"margin": 0.05, "all methods": {"on_each_member's_sign": {"agree": 8, "disagree": 0}, "on_each_pair's_order": {"agree": 24, "disagree": 2, "too_close_to_tell": 2}}, "HSE06 against r²SCAN": {"on_each_member's_sign": {"agree": 8, "disagree": 0}, "on_each_pair's_order": {"agree": 24, "disagree": 2, "too_close_to_tell": 2}, "mean_difference": -0.00125, "mean_absolute_difference_as_percent_of_the_mean_size": 7.9, "mean_absolute_difference_in_changes_between_members_as_percent_of_their_mean_size": 15.5}, "DD-PBE0 against r²SCAN": {"on_each_member's_sign": {"agree": 8, "disagree": 0}, "on_each_pair's_order": {"agree": 24, "disagree": 2, "too_close_to_tell": 2}, "mean_difference": 0.00875, "mean_absolute_difference_as_percent_of_the_mean_size": 11.1, "mean_absolute_difference_in_changes_between_members_as_percent_of_their_mean_size": 22.4}, "HISS against r²SCAN": {"on_each_member's_sign": {"agree": 8, "disagree": 0}, "on_each_pair's_order": {"agree": 25, "disagree": 2, "too_close_to_tell": 1}, "mean_difference": 0.0475, "mean_absolute_difference_as_percent_of_the_mean_size": 18.7, "mean_absolute_difference_in_changes_between_members_as_percent_of_their_mean_size": 34.9}, "HSE06, relaxed against r²SCAN": {"on_each_member's_sign": {"agree": 7, "disagree": 0}, "on_each_pair's_order": {"agree": 17, "disagree": 2, "too_close_to_tell": 2}, "mean_difference": -0.00714, "mean_absolute_difference_as_percent_of_the_mean_size": 11.8, "mean_absolute_difference_in_changes_between_members_as_percent_of_their_mean_size": 31.5}}}]}